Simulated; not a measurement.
{"material": "IrSi on Ga₂AsP(001)", "family": "semiconductors under one contact", "design": {"semiconductor": "Ga2AsP", "face": "(001)", "contact": "IrSi"}, "name": "IrSi on Ga₂AsP(001)", "semiconductor": "Ga2AsP", "semiconductor_face": "(001)", "contact": "IrSi", "contact_structure": "MnP type", "contact_space_group": "Pnma", "spin": "none, so any magnetic order is left out", "terminating_element": null, "segregated_element": null, "method": "Periodic cells of alternating semiconductor and contact, each with two interfaces and its own orientation of the contact, which takes the strain. The learned potential PET-MAD chose each cell's endings and arrangement. Our DFT code then relaxed all but the semiconductor's middle in r²SCAN (PAW, 480 eV). A barrier joins r²SCAN's Fermi level to the bulk's HSE06 band edges through the electrostatic potential in that middle, with spin–orbit coupling in the valence edge. It and the interface energy are means of the cell's two interfaces. The interface energy is against the bulk semiconductor and the strained contact, whose strain energy is the learned potential's, at the chemical potentials given, which are in the middle of any range that is left free, and against the pure element for any added atoms. That with no reservoir has each cell at the potentials that favour it least, of those that the two crystals allow with the difference between the two mixed elements held as given. A relaxation has settled once its forces are under 0.12 eV/Å and the next step promises under 0.03 eV, or once they are under 0.35 eV/Å and two steps have gained under 0.03 eV.", "check_against_measurements": {"summary": "The calculated electron barriers were compared with 84 published values, for cleanly laid metals and a few silicides on 16 semiconductors, and their difference between two semiconductors under one contact was 0.42 eV off (root mean square), or 0.38 eV without two partly finished cases. Diamond, SiC, GaN and ZnO were then set aside, as their barriers had been 0.6 to 1.2 eV off in separate checks of changing the contact, and on the other eleven it was 0.30 eV off, against 0.58 eV for predicting none, with barriers that were 0.16 eV too low on average, and nearly 0.4 eV on ZnS, ZnTe and CdTe. The difference between two contacts on one III–V crystal was worse than predicting none, and so was that between two nitrides or other such compounds on Si or Ge. On Ge, counting a later comparison, six of the seven contacts that were calculated under 0.35 eV measure 0.49 to 0.60. The ordered alloys, InAs, GaSb, AlSb, AlP, BP, BAs, BeTe, CdSe, the polar faces of CdS, compound contacts on any of these but Si and Ge, hole barriers, interface energies and the effect of changing the face are unchecked.", "properties": {"electron barrier": {"bar": "missed, with an error in a change of 0.42 eV, against a bar of 0.40 and 1.50 for predicting no change, once two partly finished cases are counted", "least_change_taken_as_resolved": "0.45 eV"}}, "failed": {"a barrier's change between two contacts on one III–V crystal": "an error in a change of 0.22 eV, against a bar of 0.40 and 0.17 for predicting no change", "a barrier's change between two nitrides or other such compounds on Si or Ge": "an error in a change of 0.36 eV, against a bar of 0.40 and 0.26 for predicting no change"}}, "notes": ["arsenic's chemical potential is against its layers as r²SCAN relaxed them, which lie much further apart than in grey arsenic", "every interface is clean and at 0 K; the search lets the outer 3 to 4 Å of each crystal mix, which for a reactive metal can take up most or all of the contact, as that may be only 11 Å thick", "the search is short and can miss the lowest arrangement, and the barriers have no image lowering or band bending", "the k-mesh is shifted to leave out the zone's centre, so states at a band's very edge aren't sampled; a negative barrier means that the Fermi level lies in the band, and its size is rough", "VASP supplied the band edges' small steps from the k-mesh to the true extrema, and the spin–orbit shift", "the two mixed elements' chemical potentials differ as the energies of formation of GaAs and GaP do, or as nearly as the contact allows", "Ga₂AsP is an ordered crystal, which stands for the alloy with equal parts"], "caution": "Some of these results are doubtful; see the notes after them.", "electron_barrier_eV": 1.19, "hole_barrier_eV": 0.62, "hse06_band_gap_eV": 1.81, "interface_energy_J_per_m2": 1.53, "interface_energy_with_no_reservoir_J_per_m2": 1.9, "values_are": "means over the cells", "cells_without_a_result": 0, "barrier_standard_error_eV": 0.08, "barrier_standard_error_is": "from these cells' scatter", "chemical_potentials_against_the_elements_eV": {"Ga": -0.44, "As": -0.44, "P": -0.59, "Ir": -0.73, "Si": -0.73}, "cells": [{"contact_face": "(110)", "contact_strains_percent": [-0.8, -3.3], "area_angstrom2": 77.2, "formula": "As20Ga44Ir32P26Si31", "electron_barrier_eV": 1.36, "hole_barrier_eV": 0.45, "interface_energy_J_per_m2": 1.39, "k_mesh": [4, 4, 1], "largest_force_eV_per_angstrom": 0.055, "relaxation_settled": true, "thickest_mixed_layer_angstrom": 0.0, "contact_atoms": 63, "contact_atoms_over_3.6_angstrom_from_the_semiconductors": 36, "structure_from_the_learned_potential": {"lattice_angstrom": [[-7.861, 3.931, 0.0], [-3.93, -7.861, 0.0], [1.326, 3.713, 36.536]], "species": ["Si", "Si", "Si", "Si", "Ir", "Ir", "Ir", "Ir", "Si", "Si", "Si", "Si", "Ir", "Ir", "Ir", "Ir", "Si", "P", "P", "P", "P", "P", "P", "Ga", "Ga", "Ga", "Ga", "Ga", "As", "As", "As", "As", "As", "Ga", "Ga", "Ga", "Ga", "Ga", "P", "P", "P", "P", "P", "Ga", "Ga", "Ga", "Ga", "Ga", "As", "As", "As", "As", "As", "Ga", "Ga", "Ga", "Ga", "Ga", "P", "P", "P", "P", "P", "Ga", "Ga", "Ga", "Ga", "Ga", "As", "As", "As", "As", "As", "Ga", "Ga", "Ga", "Ga", "Ga", "P", "P", "P", "P", "P", "Ga", "Ga", "Ga", "Ga", "Ga", "As", "As", "As", "As", "As", "Ga", "Ga", "Ga", "Ga", "Ga", "P", "P", "P", "P", "P", "Ga", "Ga", "Ga", "Ga", "Si", "Si", "Ir", "Ir", "Ir", "Ir", "Si", "Si", "Si", "Si", "Ir", "Ir", "Ir", "Ir", "Si", "Si", "Si", "Si", "Ir", "Ir", "Ir", "Ir", "Si", "Si", "Si", "Si", "Ir", "Ir", "Ir", "Ir", "Si", "Si", "Si", "Si", "Ir", "Ir", "Ir", "Ir", "Si", "Si", "Si", "Si", "Ir", "Ir", "Ir", "Ir"], "cartesian_positions_angstrom": [[-9.917, -4.178, -16.415], [-4.022, -2.225, -16.431], [-2.543, -4.304, -16.004], [-4.334, 1.622, -15.902], [-4.922, -4.267, -15.701], [-6.722, 1.643, -15.508], [-2.915, -0.287, -15.581], [-8.84, -2.284, -15.254], [-7.019, -0.766, -14.914], [-0.845, -1.228, -14.828], [-4.613, -6.496, -14.773], [-6.95, -3.523, -14.698], [-9.139, 0.454, -14.269], [-5.233, -2.019, -13.952], [-6.753, -5.806, -13.921], [-10.801, -4.02, -13.831], [-5.314, 1.926, -13.539], [-2.872, -1.665, -13.626], [-9.308, -2.62, -12.906], [-5.824, -3.926, -12.557], [-5.786, -0.148, -12.495], [-2.385, 0.221, -12.416], [-9.69, -0.53, -12.309], [-0.137, -0.07, -11.618], [-7.75, -3.615, -11.238], [-3.89, -4.097, -11.138], [-7.724, -0.046, -11.088], [-4.091, 0.007, -10.891], [-7.861, 2.042, -9.883], [-3.949, -6.097, -9.814], [-7.928, -5.711, -9.789], [-3.922, -2.073, -9.691], [-7.79, -1.912, -9.554], [-5.923, -5.91, -8.371], [-5.932, 2.042, -8.346], [-1.916, -1.981, -8.338], [-9.873, -1.982, -8.307], [-5.828, -2.0, -8.185], [-9.842, -3.919, -6.934], [-1.966, -3.935, -6.967], [-5.884, -3.988, -6.931], [-5.885, 0.045, -6.967], [-1.974, -0.007, -6.983], [-7.861, -3.931, -5.61], [-7.861, 0.0, -5.61], [-3.93, -3.931, -5.61], [-3.93, 0.0, -5.61], [0.0, 0.0, -5.61], [-7.861, -1.965, -4.171], [-7.861, 1.965, -4.171], [-3.93, -1.965, -4.171], [-3.93, 1.965, -4.171], [-3.93, -5.896, -4.171], [-9.826, -1.965, -2.731], [-1.965, -1.965, -2.731], [-5.896, -1.965, -2.731], [-5.896, 1.965, -2.731], [-5.896, -5.896, -2.731], [-9.826, -3.931, -1.39], [-1.965, -3.931, -1.39], [-5.896, -3.931, -1.39], [-5.896, 0.0, -1.39], [-1.965, 0.0, -1.39], [-7.861, -3.931, -0.048], [-7.861, 0.0, -0.048], [-3.93, -3.931, -0.048], [-3.93, 0.0, -0.048], [0.0, 0.0, -0.048], [-7.861, -1.965, 1.39], [-7.861, 1.965, 1.39], [-3.93, -1.965, 1.39], [-3.93, 1.965, 1.39], [-3.93, -5.896, 1.39], [-9.826, -1.965, 2.83], [-1.965, -1.965, 2.83], [-5.896, -1.965, 2.83], [-5.896, 1.965, 2.83], [-5.896, -5.896, 2.83], [-9.826, -3.931, 4.172], [-1.965, -3.931, 4.172], [-5.896, -3.931, 4.172], [-5.896, 0.0, 4.172], [-1.965, 0.0, 4.172], [-7.861, -3.931, 5.513], [-7.861, 0.0, 5.513], [-3.93, -3.931, 5.513], [-3.93, 0.0, 5.513], [0.0, 0.0, 5.513], [-7.839, -1.964, 6.938], [-7.766, 1.954, 6.96], [-3.97, -1.963, 6.985], [-4.016, 1.982, 6.974], [-3.943, -5.904, 6.9], [-1.903, -2.064, 8.288], [-5.931, -5.845, 8.29], [-9.836, -2.123, 8.308], [-5.95, -1.798, 8.499], [-5.9, 1.98, 8.6], [-1.938, -0.02, 9.492], [-9.781, -0.202, 9.565], [-5.892, -3.843, 9.681], [-9.875, -3.889, 9.916], [-5.801, 0.088, 10.044], [-3.856, -3.751, 10.771], [-4.096, -7.314, 10.875], [-3.639, -0.152, 11.037], [-8.49, -1.243, 11.324], [-6.704, -4.077, 11.813], [-8.816, 1.811, 12.061], [-6.891, 0.446, 12.08], [-8.965, -3.607, 12.12], [-5.012, -5.679, 12.494], [-3.207, -1.996, 12.579], [-5.102, 1.96, 12.8], [-3.289, -4.252, 13.142], [-5.318, -0.88, 13.252], [-10.96, -2.847, 13.305], [-3.389, 0.607, 13.689], [-7.252, 2.649, 13.673], [-5.444, -3.284, 13.77], [-9.123, -1.33, 13.843], [-7.757, -3.281, 14.27], [-1.802, -1.197, 14.336], [-6.144, -5.339, 14.738], [-7.998, 0.626, 14.748], [-6.543, -1.321, 15.261], [-4.564, -7.167, 15.17], [-8.522, -5.309, 15.273], [-2.606, -3.272, 15.26], [-4.666, 0.151, 15.706], [-10.556, -1.764, 15.773], [-10.59, -4.423, 16.15], [-4.7, -2.465, 16.213], [-6.717, 1.01, 16.722], [-4.777, -4.89, 16.723], [-8.682, -2.922, 16.644], [-2.801, -0.938, 16.692], [-7.186, -4.809, 17.257], [-9.094, 1.115, 17.218], [-7.548, -1.025, 17.61], [-5.592, -6.912, 17.633], [-6.013, -2.928, 18.251], [-7.943, 3.021, 18.126], [-4.048, 1.027, 18.185], [-9.917, -0.94, 18.104], [-4.136, -1.407, 18.642], [-9.957, -3.377, 18.63], [-6.142, 1.895, 19.15], [-4.07, -4.008, 19.088], [-6.253, -0.495, 19.545], [-4.173, -6.445, 19.571], [-8.192, -4.546, 19.725], [-2.203, -2.54, 19.559]]}, "structure_relaxed_in_r2scan": {"lattice_angstrom": [[-7.861, 3.931, 0.0], [-3.93, -7.861, 0.0], [1.25, 3.847, 36.495]], "species": ["Si", "Si", "Si", "Si", "Ir", "Ir", "Ir", "Ir", "Si", "Si", "Si", "Si", "Ir", "Ir", "Ir", "Ir", "Si", "P", "P", "P", "P", "P", "P", "Ga", "Ga", "Ga", "Ga", "Ga", "As", "As", "As", "As", "As", "Ga", "Ga", "Ga", "Ga", "Ga", "P", "P", "P", "P", "P", "Ga", "Ga", "Ga", "Ga", "Ga", "As", "As", "As", "As", "As", "Ga", "Ga", "Ga", "Ga", "Ga", "P", "P", "P", "P", "P", "Ga", "Ga", "Ga", "Ga", "Ga", "As", "As", "As", "As", "As", "Ga", "Ga", "Ga", "Ga", "Ga", "P", "P", "P", "P", "P", "Ga", "Ga", "Ga", "Ga", "Ga", "As", "As", "As", "As", "As", "Ga", "Ga", "Ga", "Ga", "Ga", "P", "P", "P", "P", "P", "Ga", "Ga", "Ga", "Ga", "Si", "Si", "Ir", "Ir", "Ir", "Ir", "Si", "Si", "Si", "Si", "Ir", "Ir", "Ir", "Ir", "Si", "Si", "Si", "Si", "Ir", "Ir", "Ir", "Ir", "Si", "Si", "Si", "Si", "Ir", "Ir", "Ir", "Ir", "Si", "Si", "Si", "Si", "Ir", "Ir", "Ir", "Ir", "Si", "Si", "Si", "Si", "Ir", "Ir", "Ir", "Ir"], "cartesian_positions_angstrom": [[-9.905, -4.204, -16.436], [-3.953, -2.238, -16.407], [-2.507, -4.351, -16.007], [-4.369, 1.558, -15.898], [-4.887, -4.289, -15.707], [-6.738, 1.615, -15.51], [-2.848, -0.26, -15.578], [-8.841, -2.315, -15.262], [-7.024, -0.781, -14.927], [-0.845, -1.281, -14.767], [-4.678, -6.583, -14.875], [-6.901, -3.493, -14.696], [-9.132, 0.395, -14.256], [-5.226, -1.991, -13.946], [-6.772, -5.787, -13.932], [-10.808, -4.037, -13.861], [-5.341, 1.893, -13.548], [-2.876, -1.581, -13.557], [-9.304, -2.672, -12.882], [-5.816, -3.901, -12.544], [-5.788, -0.13, -12.461], [-2.399, 0.275, -12.372], [-9.693, -0.585, -12.292], [-0.13, -0.02, -11.615], [-7.739, -3.641, -11.222], [-3.897, -4.079, -11.138], [-7.732, -0.035, -11.081], [-4.104, 0.021, -10.864], [-7.875, 2.061, -9.887], [-3.947, -6.075, -9.801], [-7.923, -5.701, -9.758], [-3.917, -2.066, -9.691], [-7.795, -1.912, -9.558], [-5.912, -5.903, -8.346], [-5.951, 2.045, -8.338], [-1.915, -1.972, -8.328], [-9.868, -1.97, -8.294], [-5.83, -1.992, -8.187], [-9.842, -3.913, -6.934], [-1.965, -3.926, -6.961], [-5.883, -3.975, -6.926], [-5.887, 0.048, -6.967], [-1.973, -0.003, -6.975], [-7.861, -3.931, -5.61], [-7.861, 0.0, -5.61], [-3.93, -3.931, -5.61], [-3.93, 0.0, -5.61], [0.0, 0.0, -5.61], [-7.861, -1.965, -4.171], [-7.861, 1.965, -4.171], [-3.93, -1.965, -4.171], [-3.93, 1.965, -4.171], [-3.93, -5.896, -4.171], [-9.826, -1.965, -2.731], [-1.965, -1.965, -2.731], [-5.896, -1.965, -2.731], [-5.896, 1.965, -2.731], [-5.896, -5.896, -2.731], [-9.826, -3.931, -1.39], [-1.965, -3.931, -1.39], [-5.896, -3.931, -1.39], [-5.896, 0.0, -1.39], [-1.965, 0.0, -1.39], [-7.861, -3.931, -0.048], [-7.861, 0.0, -0.048], [-3.93, -3.931, -0.048], [-3.93, 0.0, -0.048], [0.0, 0.0, -0.048], [-7.861, -1.965, 1.39], [-7.861, 1.965, 1.39], [-3.93, -1.965, 1.39], [-3.93, 1.965, 1.39], [-3.93, -5.896, 1.39], [-9.826, -1.965, 2.83], [-1.965, -1.965, 2.83], [-5.896, -1.965, 2.83], [-5.896, 1.965, 2.83], [-5.896, -5.896, 2.83], [-9.826, -3.931, 4.172], [-1.965, -3.931, 4.172], [-5.896, -3.931, 4.172], [-5.896, 0.0, 4.172], [-1.965, 0.0, 4.172], [-7.861, -3.931, 5.513], [-7.861, 0.0, 5.513], [-3.93, -3.931, 5.513], [-3.93, 0.0, 5.513], [0.0, 0.0, 5.513], [-7.82, -1.964, 6.931], [-7.747, 1.953, 6.966], [-3.952, -1.963, 6.986], [-4.001, 1.98, 6.985], [-3.934, -5.904, 6.907], [-1.885, -2.065, 8.295], [-5.912, -5.819, 8.308], [-9.816, -2.125, 8.294], [-5.924, -1.783, 8.484], [-5.883, 1.977, 8.618], [-1.915, -0.004, 9.499], [-9.746, -0.208, 9.567], [-5.851, -3.81, 9.679], [-9.847, -3.885, 9.911], [-5.77, 0.07, 10.052], [-3.826, -3.841, 10.774], [-4.05, -7.33, 10.884], [-3.614, -0.223, 11.028], [-8.5, -1.261, 11.37], [-6.653, -4.027, 11.815], [-8.812, 1.819, 12.013], [-6.884, 0.44, 12.077], [-8.962, -3.675, 12.159], [-5.025, -5.734, 12.551], [-3.208, -2.031, 12.601], [-5.088, 1.894, 12.796], [-3.286, -4.289, 13.133], [-5.339, -0.896, 13.295], [-10.955, -2.885, 13.314], [-3.379, 0.572, 13.724], [-7.262, 2.626, 13.646], [-5.428, -3.301, 13.764], [-9.141, -1.374, 13.871], [-7.725, -3.276, 14.262], [-1.79, -1.236, 14.343], [-6.197, -5.34, 14.759], [-7.999, 0.608, 14.755], [-6.572, -1.32, 15.286], [-4.608, -7.169, 15.154], [-8.561, -5.288, 15.238], [-2.633, -3.283, 15.277], [-4.695, 0.171, 15.735], [-10.622, -1.774, 15.77], [-10.61, -4.401, 16.143], [-4.709, -2.426, 16.237], [-6.719, 1.042, 16.74], [-4.824, -4.854, 16.689], [-8.714, -2.88, 16.601], [-2.811, -0.916, 16.702], [-7.242, -4.773, 17.231], [-9.081, 1.152, 17.18], [-7.586, -0.991, 17.618], [-5.642, -6.851, 17.635], [-6.07, -2.885, 18.231], [-7.981, 3.086, 18.098], [-4.095, 1.063, 18.204], [-9.971, -0.878, 18.046], [-4.227, -1.344, 18.619], [-10.006, -3.32, 18.601], [-6.187, 1.97, 19.148], [-4.102, -3.93, 19.036], [-6.3, -0.448, 19.565], [-4.225, -6.349, 19.55], [-8.221, -4.469, 19.713], [-2.244, -2.43, 19.472]]}}, {"contact_face": "(001)", "contact_strains_percent": [2.5, 0.3], "area_angstrom2": 92.7, "formula": "As30Ga60Ir60P30Si52", "electron_barrier_eV": 1.21, "hole_barrier_eV": 0.6, "interface_energy_J_per_m2": 1.63, "rough_electron_barriers_at_the_semiconductors_upper_and_lower_faces_from_the_field_in_its_middle_eV": [1.15, 1.27], "k_mesh": [6, 2, 1], "largest_force_eV_per_angstrom": 0.059, "relaxation_settled": true, "thickest_mixed_layer_angstrom": 0.1, "contact_atoms": 112, "contact_atoms_over_3.6_angstrom_from_the_semiconductors": 74, "structure_from_the_learned_potential": {"lattice_angstrom": [[3.93, 3.931, 0.0], [-11.791, 11.792, 0.0], [-1.514, 2.92, 45.19]], "species": ["Ir", "Ir", "Ir", "Ir", "Ir", "Si", "Si", "Si", "Si", "Si", "Si", "Si", "Si", "Si", "Si", "Ir", "Ir", "Ir", "Ir", "Ir", "Ir", "Ir", "Ir", "Ir", "Ir", "P", "P", "P", "P", "P", "P", "Ga", "Ga", "Ga", "Ga", "Ga", "Ga", "As", "As", "As", "As", "As", "As", "Ga", "Ga", "Ga", "Ga", "Ga", "Ga", "P", "P", "P", "P", "P", "P", "Ga", "Ga", "Ga", "Ga", "Ga", "Ga", "As", "As", "As", "As", "As", "As", "Ga", "Ga", "Ga", "Ga", "Ga", "Ga", "P", "P", "P", "P", "P", "P", "Ga", "Ga", "Ga", "Ga", "Ga", "Ga", "As", "As", "As", "As", "As", "As", "Ga", "Ga", "Ga", "Ga", "Ga", "Ga", "P", "P", "P", "P", "P", "P", "Ga", "Ga", "Ga", "Ga", "Ga", "Ga", "As", "As", "As", "As", "As", "As", "Ga", "Ga", "Ga", "Ga", "Ga", "Ga", "P", "P", "P", "P", "P", "P", "Ga", "Ga", "Ga", "Ga", "Ga", "Ga", "As", "As", "As", "As", "As", "As", "Ga", "Ga", "Ga", "Ga", "Ga", "Ga", "Si", "Si", "Ir", "Ir", "Ir", "Ir", "Ir", "Ir", "Ir", "Ir", "Ir", "Ir", "Si", "Si", "Si", "Si", "Si", "Si", "Si", "Si", "Si", "Si", "Ir", "Ir", "Ir", "Ir", "Ir", "Ir", "Ir", "Ir", "Ir", "Ir", "Si", "Si", "Si", "Si", "Si", "Si", "Si", "Si", "Si", "Si", "Ir", "Ir", "Ir", "Ir", "Ir", "Ir", "Ir", "Ir", "Ir", "Ir", "Si", "Si", "Si", "Si", "Si", "Si", "Si", "Si", "Si", "Si", "Ir", "Ir", "Ir", "Ir", "Ir", "Ir", "Ir", "Ir", "Ir", "Ir", "Si", "Si", "Si", "Si", "Si", "Si", "Si", "Si", "Si", "Si", "Ir", "Ir", "Ir", "Ir", "Ir"], "cartesian_positions_angstrom": [[-9.672, 10.091, -16.776], [-4.825, 5.217, -16.72], [-2.6, 2.925, -16.814], [-7.28, 7.578, -16.709], [-0.341, 0.612, -16.747], [-8.27, 13.904, -16.006], [-5.786, 11.519, -15.93], [-0.971, 6.763, -15.856], [1.237, 4.468, -15.927], [-3.377, 9.099, -15.876], [-1.266, 4.121, -15.268], [0.783, 1.854, -15.069], [-8.354, 11.353, -14.986], [-6.125, 8.683, -14.968], [-3.631, 6.456, -14.85], [-8.562, 8.945, -14.295], [-10.922, 11.124, -14.272], [-1.584, 1.91, -14.226], [-5.992, 6.22, -14.151], [-3.791, 4.058, -14.013], [-6.344, 10.673, -13.764], [-1.59, 5.835, -13.69], [-9.133, 13.316, -13.766], [0.53, 3.759, -13.67], [-4.196, 8.516, -13.596], [-4.016, 10.951, -13.105], [2.832, 3.883, -13.022], [-1.987, 8.06, -12.911], [-1.86, 3.657, -12.694], [-6.123, 13.511, -12.764], [-9.894, 11.792, -12.158], [-7.521, 11.738, -11.55], [-0.217, 7.935, -11.295], [-4.719, 7.94, -11.207], [0.078, 3.875, -11.197], [-7.273, 7.722, -10.955], [3.86, 3.97, -10.866], [-0.017, 5.923, -9.863], [-7.756, 9.85, -9.852], [-3.964, 5.962, -9.862], [-7.878, 13.624, -9.75], [-3.912, 9.718, -9.642], [-0.024, 2.05, -9.585], [-9.786, 9.828, -8.386], [-1.996, 5.905, -8.395], [-5.851, 5.827, -8.285], [-5.89, 9.857, -8.268], [1.88, 5.951, -8.278], [-9.784, 13.734, -8.243], [-5.89, 11.826, -6.953], [-9.823, 11.758, -6.95], [-1.95, 7.81, -6.949], [-5.893, 7.842, -6.962], [1.959, 3.952, -6.957], [-1.986, 3.975, -6.962], [-7.861, 7.862, -5.61], [-7.861, 11.792, -5.61], [-3.93, 3.931, -5.61], [-3.93, 7.862, -5.61], [0.0, 0.0, -5.61], [0.0, 3.931, -5.61], [-7.861, 9.827, -4.171], [-7.861, 13.758, -4.171], [-3.93, 5.896, -4.171], [-3.93, 9.827, -4.171], [0.0, 1.965, -4.171], [0.0, 5.896, -4.171], [-5.896, 13.758, -2.731], [-9.826, 13.758, -2.731], [-1.965, 9.827, -2.731], [-5.896, 9.827, -2.731], [1.965, 5.896, -2.731], [-1.965, 5.896, -2.731], [-5.896, 11.792, -1.39], [-9.826, 11.792, -1.39], [-1.965, 7.862, -1.39], [-5.896, 7.862, -1.39], [1.965, 3.931, -1.39], [-1.965, 3.931, -1.39], [-7.861, 7.862, -0.048], [-7.861, 11.792, -0.048], [-3.93, 3.931, -0.048], [-3.93, 7.862, -0.048], [0.0, 0.0, -0.048], [0.0, 3.931, -0.048], [-7.861, 9.827, 1.39], [-7.861, 13.758, 1.39], [-3.93, 5.896, 1.39], [-3.93, 9.827, 1.39], [0.0, 1.965, 1.39], [0.0, 5.896, 1.39], [-5.896, 13.758, 2.83], [-9.826, 13.758, 2.83], [-1.965, 9.827, 2.83], [-5.896, 9.827, 2.83], [1.965, 5.896, 2.83], [-1.965, 5.896, 2.83], [-5.896, 11.792, 4.172], [-9.826, 11.792, 4.172], [-1.965, 7.862, 4.172], [-5.896, 7.862, 4.172], [1.965, 3.931, 4.172], [-1.965, 3.931, 4.172], [-7.861, 7.862, 5.513], [-7.861, 11.792, 5.513], [-3.93, 3.931, 5.513], [-3.93, 7.862, 5.513], [0.0, 0.0, 5.513], [0.0, 3.931, 5.513], [-7.854, 9.826, 6.955], [-7.863, 13.752, 6.969], [-3.934, 5.896, 6.936], [-3.924, 9.829, 6.965], [0.01, 1.965, 6.934], [-0.017, 5.897, 6.951], [1.973, 5.892, 8.342], [-1.993, 5.916, 8.391], [-5.87, 5.905, 8.395], [-9.812, 9.822, 8.396], [-5.897, 9.804, 8.406], [1.948, 1.975, 8.399], [-1.967, 3.908, 9.67], [-2.011, 7.889, 9.748], [-5.851, 11.775, 9.734], [1.952, 3.96, 9.735], [-5.837, 7.84, 9.78], [-9.881, 11.8, 9.752], [-0.004, 7.851, 10.993], [-7.859, 11.862, 10.993], [-0.029, 3.981, 11.041], [-3.866, 11.628, 11.111], [3.868, 3.931, 11.158], [-3.921, 7.95, 11.241], [-7.858, 9.807, 12.237], [-3.679, 5.828, 12.424], [-0.25, 5.9, 12.522], [0.031, 2.071, 12.537], [-8.011, 13.689, 12.642], [-3.854, 9.879, 12.881], [-2.098, 2.322, 13.638], [-9.73, 9.696, 13.725], [-1.628, 9.371, 13.833], [-2.152, 5.61, 14.407], [-6.917, 10.127, 14.388], [-9.242, 12.554, 14.555], [0.28, 2.82, 14.88], [-4.699, 7.807, 15.451], [-4.628, 10.198, 15.45], [0.291, 5.244, 15.376], [-6.884, 12.38, 15.572], [-2.322, 7.863, 15.711], [2.592, 3.09, 15.65], [-1.838, 3.489, 15.843], [-8.946, 10.494, 16.034], [-6.755, 8.425, 16.183], [-4.124, 5.688, 16.113], [0.726, 0.929, 16.183], [-2.622, 9.97, 16.782], [-7.292, 14.315, 16.942], [2.202, 5.074, 16.802], [-0.249, 7.205, 16.745], [-5.056, 12.067, 16.978], [-0.49, 4.632, 17.582], [-5.291, 9.546, 17.753], [1.867, 2.342, 17.75], [-7.713, 11.731, 17.762], [-2.926, 6.913, 17.873], [-7.767, 9.408, 18.684], [-10.051, 11.669, 18.692], [-0.58, 2.286, 18.546], [-2.877, 4.5, 18.509], [-5.372, 7.071, 18.582], [-5.805, 11.386, 19.17], [-8.078, 13.64, 19.166], [1.374, 4.248, 19.09], [-0.902, 6.485, 19.029], [-3.362, 8.97, 19.02], [-9.59, 9.844, 20.113], [-0.142, 0.41, 20.018], [-2.432, 2.713, 20.002], [-4.797, 5.105, 19.838], [-7.218, 7.517, 20.007], [-6.995, 10.097, 20.897], [-9.32, 12.427, 20.91], [0.162, 3.013, 20.818], [-2.193, 5.322, 20.758], [-4.57, 7.757, 20.799], [-6.875, 12.525, 21.788], [2.581, 3.088, 21.726], [0.242, 5.429, 21.677], [-2.12, 7.828, 21.585], [-4.519, 10.194, 21.674], [-8.839, 10.571, 22.335], [0.584, 1.158, 22.262], [-1.732, 3.474, 22.211], [-4.073, 5.842, 22.115], [-6.452, 8.201, 22.222], [-4.968, 12.041, 23.132], [-7.355, 14.41, 23.158], [2.09, 4.966, 23.106], [-0.275, 7.329, 23.006], [-2.61, 9.684, 23.01], [-7.566, 11.784, 24.052], [1.838, 2.36, 23.978], [-0.506, 4.726, 23.921], [-2.891, 7.091, 23.827], [-5.214, 9.433, 23.907], [-7.645, 9.296, 24.859], [-10.04, 11.686, 24.873], [-0.627, 2.289, 24.811], [-2.981, 4.634, 24.729], [-5.332, 7.009, 24.732], [-5.652, 11.238, 25.385], [-8.1, 13.677, 25.395], [1.348, 4.248, 25.349], [-1.042, 6.629, 25.23], [-3.336, 8.956, 25.283], [-9.549, 9.776, 26.218], [-0.119, 0.436, 26.22], [-2.526, 2.772, 26.146], [-4.836, 5.141, 26.102], [-7.157, 7.425, 26.252], [-6.882, 10.018, 27.102], [-9.303, 12.406, 27.113], [0.078, 3.053, 27.046], [-2.253, 5.374, 26.929], [-4.568, 7.718, 26.964], [-6.828, 12.473, 27.966], [2.594, 3.13, 27.947], [0.098, 5.523, 27.827], [-2.144, 7.816, 27.791], [-4.396, 10.103, 28.024]]}, "structure_relaxed_in_r2scan": {"lattice_angstrom": [[3.93, 3.931, 0.0], [-11.791, 11.792, 0.0], [-1.565, 3.054, 45.024]], "species": ["Ir", "Ir", "Ir", "Ir", "Ir", "Si", "Si", "Si", "Si", "Si", "Si", "Si", "Si", "Si", "Si", "Ir", "Ir", "Ir", "Ir", "Ir", "Ir", "Ir", "Ir", "Ir", "Ir", "P", "P", "P", "P", "P", "P", "Ga", "Ga", "Ga", "Ga", "Ga", "Ga", "As", "As", "As", "As", "As", "As", "Ga", "Ga", "Ga", "Ga", "Ga", "Ga", "P", "P", "P", "P", "P", "P", "Ga", "Ga", "Ga", "Ga", "Ga", "Ga", "As", "As", "As", "As", "As", "As", "Ga", "Ga", "Ga", "Ga", "Ga", "Ga", "P", "P", "P", "P", "P", "P", "Ga", "Ga", "Ga", "Ga", "Ga", "Ga", "As", "As", "As", "As", "As", "As", "Ga", "Ga", "Ga", "Ga", "Ga", "Ga", "P", "P", "P", "P", "P", "P", "Ga", "Ga", "Ga", "Ga", "Ga", "Ga", "As", "As", "As", "As", "As", "As", "Ga", "Ga", "Ga", "Ga", "Ga", "Ga", "P", "P", "P", "P", "P", "P", "Ga", "Ga", "Ga", "Ga", "Ga", "Ga", "As", "As", "As", "As", "As", "As", "Ga", "Ga", "Ga", "Ga", "Ga", "Ga", "Si", "Si", "Ir", "Ir", "Ir", "Ir", "Ir", "Ir", "Ir", "Ir", "Ir", "Ir", "Si", "Si", "Si", "Si", "Si", "Si", "Si", "Si", "Si", "Si", "Ir", "Ir", "Ir", "Ir", "Ir", "Ir", "Ir", "Ir", "Ir", "Ir", "Si", "Si", "Si", "Si", "Si", "Si", "Si", "Si", "Si", "Si", "Ir", "Ir", "Ir", "Ir", "Ir", "Ir", "Ir", "Ir", "Ir", "Ir", "Si", "Si", "Si", "Si", "Si", "Si", "Si", "Si", "Si", "Si", "Ir", "Ir", "Ir", "Ir", "Ir", "Ir", "Ir", "Ir", "Ir", "Ir", "Si", "Si", "Si", "Si", "Si", "Si", "Si", "Si", "Si", "Si", "Ir", "Ir", "Ir", "Ir", "Ir"], "cartesian_positions_angstrom": [[-9.727, 9.989, -16.703], [-4.837, 5.065, -16.588], [-2.71, 2.91, -16.725], [-7.405, 7.626, -16.704], [-0.32, 0.477, -16.71], [-8.299, 13.805, -15.933], [-5.864, 11.436, -15.913], [-1.01, 6.682, -15.724], [1.197, 4.398, -15.906], [-3.284, 9.114, -15.879], [-1.323, 4.051, -15.182], [0.774, 1.81, -15.072], [-8.44, 11.281, -14.973], [-6.282, 8.602, -14.902], [-3.643, 6.392, -14.772], [-8.628, 8.893, -14.272], [-11.035, 11.058, -14.197], [-1.595, 1.825, -14.234], [-5.989, 6.16, -14.056], [-3.818, 4.022, -13.916], [-6.392, 10.619, -13.747], [-1.569, 5.764, -13.567], [-9.198, 13.24, -13.689], [0.492, 3.683, -13.617], [-4.296, 8.533, -13.642], [-4.087, 10.917, -13.078], [2.745, 3.812, -12.923], [-2.124, 7.926, -12.917], [-1.813, 3.548, -12.635], [-6.096, 13.515, -12.669], [-9.937, 11.743, -12.097], [-7.599, 11.892, -11.458], [-0.102, 7.868, -11.32], [-4.704, 7.923, -11.199], [0.118, 3.867, -11.142], [-7.257, 7.714, -10.98], [3.816, 3.965, -10.835], [-0.011, 5.913, -9.826], [-7.763, 9.861, -9.872], [-3.96, 5.922, -9.887], [-7.905, 13.659, -9.658], [-3.901, 9.712, -9.65], [-0.038, 2.037, -9.566], [-9.778, 9.84, -8.364], [-2.004, 5.904, -8.383], [-5.844, 5.821, -8.286], [-5.887, 9.854, -8.279], [1.876, 5.953, -8.247], [-9.825, 13.734, -8.193], [-5.882, 11.822, -6.959], [-9.824, 11.755, -6.931], [-1.952, 7.815, -6.947], [-5.893, 7.841, -6.968], [1.956, 3.955, -6.938], [-1.985, 3.981, -6.953], [-7.861, 7.862, -5.61], [-7.861, 11.792, -5.61], [-3.93, 3.931, -5.61], [-3.93, 7.862, -5.61], [0.0, 0.0, -5.61], [0.0, 3.931, -5.61], [-7.861, 9.827, -4.171], [-7.861, 13.758, -4.171], [-3.93, 5.896, -4.171], [-3.93, 9.827, -4.171], [0.0, 1.965, -4.171], [0.0, 5.896, -4.171], [-5.896, 13.758, -2.731], [-9.826, 13.758, -2.731], [-1.965, 9.827, -2.731], [-5.896, 9.827, -2.731], [1.965, 5.896, -2.731], [-1.965, 5.896, -2.731], [-5.896, 11.792, -1.39], [-9.826, 11.792, -1.39], [-1.965, 7.862, -1.39], [-5.896, 7.862, -1.39], [1.965, 3.931, -1.39], [-1.965, 3.931, -1.39], [-7.861, 7.862, -0.048], [-7.861, 11.792, -0.048], [-3.93, 3.931, -0.048], [-3.93, 7.862, -0.048], [0.0, 0.0, -0.048], [0.0, 3.931, -0.048], [-7.861, 9.827, 1.39], [-7.861, 13.758, 1.39], [-3.93, 5.896, 1.39], [-3.93, 9.827, 1.39], [0.0, 1.965, 1.39], [0.0, 5.896, 1.39], [-5.896, 13.758, 2.83], [-9.826, 13.758, 2.83], [-1.965, 9.827, 2.83], [-5.896, 9.827, 2.83], [1.965, 5.896, 2.83], [-1.965, 5.896, 2.83], [-5.896, 11.792, 4.172], [-9.826, 11.792, 4.172], [-1.965, 7.862, 4.172], [-5.896, 7.862, 4.172], [1.965, 3.931, 4.172], [-1.965, 3.931, 4.172], [-7.861, 7.862, 5.513], [-7.861, 11.792, 5.513], [-3.93, 3.931, 5.513], [-3.93, 7.862, 5.513], [0.0, 0.0, 5.513], [0.0, 3.931, 5.513], [-7.852, 9.827, 6.951], [-7.862, 13.752, 6.972], [-3.924, 5.896, 6.927], [-3.922, 9.83, 6.96], [0.022, 1.965, 6.937], [-0.006, 5.892, 6.954], [1.99, 5.879, 8.347], [-1.987, 5.912, 8.383], [-5.862, 5.901, 8.379], [-9.807, 9.821, 8.395], [-5.895, 9.8, 8.398], [1.955, 1.967, 8.416], [-1.957, 3.903, 9.654], [-1.994, 7.887, 9.727], [-5.851, 11.774, 9.716], [1.983, 3.952, 9.754], [-5.824, 7.833, 9.756], [-9.866, 11.789, 9.763], [0.008, 7.842, 10.972], [-7.841, 11.864, 11.003], [-0.026, 3.996, 11.018], [-3.864, 11.627, 11.06], [3.906, 3.887, 11.188], [-3.898, 7.962, 11.209], [-7.864, 9.79, 12.208], [-3.718, 5.825, 12.382], [-0.296, 5.91, 12.509], [-0.019, 2.083, 12.5], [-8.066, 13.652, 12.68], [-3.883, 9.885, 12.806], [-2.132, 2.372, 13.622], [-9.754, 9.868, 13.68], [-1.674, 9.504, 13.83], [-2.266, 5.558, 14.367], [-6.904, 10.11, 14.347], [-9.3, 12.734, 14.801], [0.296, 3.012, 14.715], [-4.788, 7.78, 15.296], [-4.612, 10.163, 15.392], [0.144, 5.382, 15.277], [-6.864, 12.375, 15.451], [-2.369, 7.884, 15.616], [2.435, 3.314, 15.731], [-1.84, 3.472, 15.859], [-8.965, 10.542, 15.956], [-6.79, 8.442, 16.166], [-4.14, 5.717, 16.117], [0.428, 1.23, 16.213], [-2.675, 9.948, 16.791], [-7.361, 14.404, 16.762], [1.942, 5.208, 16.932], [-0.309, 7.318, 16.781], [-5.086, 12.079, 16.895], [-0.602, 4.747, 17.545], [-5.358, 9.582, 17.7], [1.768, 2.433, 17.834], [-7.714, 11.814, 17.61], [-2.976, 7.017, 17.838], [-7.878, 9.562, 18.562], [-10.026, 11.676, 18.539], [-0.724, 2.471, 18.577], [-2.904, 4.586, 18.496], [-5.424, 7.09, 18.536], [-5.847, 11.474, 19.094], [-8.06, 13.645, 19.08], [1.225, 4.421, 19.114], [-0.968, 6.597, 19.035], [-3.456, 9.034, 19.007], [-9.685, 9.884, 20.072], [-0.186, 0.466, 19.872], [-2.552, 2.817, 20.055], [-4.864, 5.167, 19.839], [-7.318, 7.598, 19.903], [-7.065, 10.171, 20.759], [-9.348, 12.459, 20.793], [0.034, 3.083, 20.837], [-2.288, 5.422, 20.737], [-4.688, 7.819, 20.768], [-6.942, 12.528, 21.704], [2.501, 3.119, 21.574], [0.119, 5.508, 21.664], [-2.221, 7.852, 21.525], [-4.656, 10.28, 21.577], [-8.902, 10.558, 22.278], [0.547, 1.148, 22.139], [-1.887, 3.583, 22.232], [-4.192, 5.888, 22.109], [-6.608, 8.298, 22.143], [-5.052, 12.097, 23.109], [-7.432, 14.453, 23.038], [2.025, 5.002, 22.997], [-0.387, 7.397, 23.008], [-2.721, 9.761, 22.913], [-7.622, 11.829, 23.986], [1.773, 2.41, 23.821], [-0.593, 4.828, 23.912], [-2.996, 7.188, 23.77], [-5.314, 9.517, 23.792], [-7.666, 9.359, 24.777], [-10.122, 11.794, 24.72], [-0.632, 2.315, 24.658], [-3.089, 4.747, 24.683], [-5.424, 7.141, 24.622], [-5.668, 11.293, 25.358], [-8.164, 13.774, 25.295], [1.33, 4.281, 25.249], [-1.169, 6.754, 25.215], [-3.432, 9.089, 25.212], [-9.639, 9.841, 26.073], [-0.197, 0.48, 26.128], [-2.581, 2.816, 26.005], [-4.954, 5.238, 26.039], [-7.247, 7.492, 26.21], [-6.997, 10.065, 27.061], [-9.409, 12.552, 26.943], [0.011, 3.089, 26.894], [-2.371, 5.426, 26.885], [-4.659, 7.806, 26.832], [-6.832, 12.498, 27.9], [2.472, 3.186, 27.799], [0.024, 5.559, 27.699], [-2.302, 7.926, 27.71], [-4.501, 10.125, 27.939]]}}, {"contact_face": "(100)", "contact_strains_percent": [-0.8, -4.5], "area_angstrom2": 77.2, "formula": "As26Ga46Ir37P25Si32", "electron_barrier_eV": 0.99, "hole_barrier_eV": 0.82, "interface_energy_J_per_m2": 1.45, "rough_electron_barriers_at_the_semiconductors_upper_and_lower_faces_from_the_field_in_its_middle_eV": [1.24, 0.74], "k_mesh": [4, 4, 1], "largest_force_eV_per_angstrom": 0.072, "relaxation_settled": true, "thickest_mixed_layer_angstrom": 0.0, "contact_atoms": 69, "contact_atoms_over_3.6_angstrom_from_the_semiconductors": 46, "structure_from_the_learned_potential": {"lattice_angstrom": [[-7.861, 3.931, 0.0], [-3.93, -7.861, 0.0], [0.036, 3.442, 39.473]], "species": ["Ir", "Ir", "Ir", "Ir", "Ir", "Ir", "Ir", "Ir", "Si", "Si", "Si", "Si", "Si", "Si", "Si", "Si", "Ir", "Ir", "Ir", "Ir", "Ir", "Ir", "Ir", "Ir", "P", "P", "P", "P", "P", "Ga", "Ga", "Ga", "Ga", "Ga", "Ga", "As", "As", "As", "As", "As", "Ga", "Ga", "Ga", "Ga", "Ga", "P", "P", "P", "P", "P", "Ga", "Ga", "Ga", "Ga", "Ga", "As", "As", "As", "As", "As", "Ga", "Ga", "Ga", "Ga", "Ga", "P", "P", "P", "P", "P", "Ga", "Ga", "Ga", "Ga", "Ga", "As", "As", "As", "As", "As", "Ga", "Ga", "Ga", "Ga", "Ga", "P", "P", "P", "P", "P", "Ga", "Ga", "Ga", "Ga", "Ga", "As", "As", "As", "As", "As", "Ga", "Ga", "Ga", "Ga", "Ga", "P", "P", "P", "P", "P", "Ga", "Ga", "Ga", "Ga", "Ga", "As", "As", "As", "As", "As", "As", "Ir", "Ir", "Ir", "Ir", "Ir", "Si", "Si", "Si", "Si", "Si", "Si", "Si", "Si", "Ir", "Ir", "Ir", "Ir", "Ir", "Ir", "Ir", "Ir", "Si", "Si", "Si", "Si", "Si", "Si", "Si", "Si", "Ir", "Ir", "Ir", "Ir", "Ir", "Ir", "Ir", "Ir", "Si", "Si", "Si", "Si", "Si", "Si", "Si", "Si"], "cartesian_positions_angstrom": [[-4.964, -0.822, -16.934], [-2.038, -1.54, -16.87], [-4.019, -3.757, -16.91], [-8.027, -3.413, -16.883], [-5.89, 2.08, -16.854], [-8.998, -0.466, -16.826], [-10.874, -2.76, -16.815], [-3.039, 1.374, -16.792], [-5.951, -2.738, -15.913], [-7.765, 3.111, -15.813], [-6.895, 0.162, -15.8], [-4.896, -5.718, -15.778], [-8.205, -5.218, -15.066], [-9.406, -2.212, -15.053], [-3.474, -0.539, -15.023], [-2.639, -3.138, -15.003], [-5.655, -1.051, -14.133], [-4.758, -3.878, -14.131], [-1.422, -1.332, -14.081], [-7.514, -3.147, -14.048], [-8.586, -0.23, -13.974], [-6.333, 1.847, -13.966], [-6.348, -6.449, -13.946], [-11.281, -3.02, -13.706], [-2.808, -4.83, -13.101], [-4.581, 0.671, -13.087], [-9.435, -4.08, -12.967], [-6.298, -4.536, -12.502], [-1.811, -0.044, -12.239], [-7.225, -1.399, -12.209], [-8.007, 1.383, -12.179], [-4.139, -3.952, -11.354], [-3.781, -7.503, -11.125], [-3.817, 0.01, -10.988], [-8.093, -4.13, -10.958], [-7.8, 2.099, -9.882], [-7.824, -1.956, -9.888], [-3.985, -2.052, -9.838], [-3.95, -5.691, -9.642], [-3.936, 1.867, -9.506], [-1.945, -1.967, -8.433], [-5.92, -2.019, -8.35], [-9.799, -1.88, -8.331], [-5.957, 1.912, -8.248], [-5.866, -5.902, -8.169], [-9.829, -3.905, -7.002], [-1.931, -3.88, -6.986], [-5.899, -3.915, -6.925], [-5.924, -0.061, -6.964], [-1.959, -0.057, -6.968], [-7.861, -3.931, -5.61], [-7.861, 0.0, -5.61], [-3.93, -3.931, -5.61], [-3.93, 0.0, -5.61], [0.0, 0.0, -5.61], [-7.861, -1.965, -4.171], [-7.861, 1.965, -4.171], [-3.93, -1.965, -4.171], [-3.93, 1.965, -4.171], [-3.93, -5.896, -4.171], [-9.826, -1.965, -2.731], [-1.965, -1.965, -2.731], [-5.896, -1.965, -2.731], [-5.896, 1.965, -2.731], [-5.896, -5.896, -2.731], [-9.826, -3.931, -1.39], [-1.965, -3.931, -1.39], [-5.896, -3.931, -1.39], [-5.896, 0.0, -1.39], [-1.965, 0.0, -1.39], [-7.861, -3.931, -0.048], [-7.861, 0.0, -0.048], [-3.93, -3.931, -0.048], [-3.93, 0.0, -0.048], [0.0, 0.0, -0.048], [-7.861, -1.965, 1.39], [-7.861, 1.965, 1.39], [-3.93, -1.965, 1.39], [-3.93, 1.965, 1.39], [-3.93, -5.896, 1.39], [-9.826, -1.965, 2.83], [-1.965, -1.965, 2.83], [-5.896, -1.965, 2.83], [-5.896, 1.965, 2.83], [-5.896, -5.896, 2.83], [-9.826, -3.931, 4.172], [-1.965, -3.931, 4.172], [-5.896, -3.931, 4.172], [-5.896, 0.0, 4.172], [-1.965, 0.0, 4.172], [-7.861, -3.931, 5.513], [-7.861, 0.0, 5.513], [-3.93, -3.931, 5.513], [-3.93, 0.0, 5.513], [0.0, 0.0, 5.513], [-7.85, -1.945, 6.939], [-7.854, 1.961, 6.954], [-3.93, -1.966, 6.948], [-3.941, 1.947, 6.949], [-3.94, -5.897, 6.98], [-1.963, -1.977, 8.376], [-9.799, -1.917, 8.383], [-5.894, -1.936, 8.385], [-5.893, 1.935, 8.402], [-5.932, -5.934, 8.41], [-9.757, -3.915, 9.655], [-5.964, -3.916, 9.68], [-2.028, -0.073, 9.776], [-1.946, -3.884, 9.779], [-5.902, -0.017, 9.82], [-11.748, -3.873, 10.901], [-4.008, -3.857, 10.966], [-7.87, -3.859, 11.115], [-7.87, -0.003, 11.244], [-3.969, -0.038, 11.255], [-3.959, -5.861, 12.322], [-7.17, 2.148, 12.376], [-7.5, -5.841, 12.597], [-4.409, -2.105, 12.649], [-8.121, -2.016, 12.713], [-2.006, -2.578, 13.305], [-10.276, -2.36, 14.127], [-5.516, 2.437, 14.122], [-5.475, -5.83, 14.203], [-6.218, -2.762, 14.237], [-0.484, -0.819, 14.262], [-8.406, -3.508, 15.044], [-9.67, -0.384, 15.112], [-3.656, 1.418, 15.169], [-2.58, -1.462, 15.313], [-4.934, -4.025, 15.737], [-6.073, -1.099, 15.814], [-7.118, 1.856, 15.832], [-4.057, -6.897, 15.871], [-4.0, -0.323, 16.821], [-7.989, -0.069, 16.837], [-2.953, -3.286, 16.959], [-8.927, -5.249, 16.918], [-9.846, -2.318, 16.947], [-6.974, -3.069, 16.994], [-5.997, -5.895, 16.995], [-1.128, -0.933, 17.083], [-4.897, -2.3, 17.95], [-3.886, -5.226, 17.982], [-5.924, 0.654, 17.914], [-10.792, -4.237, 17.976], [-2.466, 0.213, 18.741], [-1.402, -2.752, 18.777], [-7.35, -4.758, 18.721], [-8.274, -1.822, 18.725], [-0.531, -0.756, 19.83], [-7.386, 0.121, 19.753], [-5.432, -5.723, 19.803], [-6.384, -2.841, 19.826], [-4.535, -0.502, 19.717], [-3.51, -3.45, 19.799], [-5.501, 2.426, 19.737], [-10.369, -2.505, 19.782], [-2.623, -1.492, 20.804], [-9.481, -0.552, 20.788], [-3.593, 1.425, 20.8], [-8.471, -3.507, 20.811], [-4.027, -6.916, 21.591], [-7.07, 1.955, 21.548], [-5.027, -3.995, 21.609], [-6.089, -1.066, 21.585]]}, "structure_relaxed_in_r2scan": {"lattice_angstrom": [[-7.861, 3.931, 0.0], [-3.93, -7.861, 0.0], [0.028, 3.438, 39.457]], "species": ["Ir", "Ir", "Ir", "Ir", "Ir", "Ir", "Ir", "Ir", "Si", "Si", "Si", "Si", "Si", "Si", "Si", "Si", "Ir", "Ir", "Ir", "Ir", "Ir", "Ir", "Ir", "Ir", "P", "P", "P", "P", "P", "Ga", "Ga", "Ga", "Ga", "Ga", "Ga", "As", "As", "As", "As", "As", "Ga", "Ga", "Ga", "Ga", "Ga", "P", "P", "P", "P", "P", "Ga", "Ga", "Ga", "Ga", "Ga", "As", "As", "As", "As", "As", "Ga", "Ga", "Ga", "Ga", "Ga", "P", "P", "P", "P", "P", "Ga", "Ga", "Ga", "Ga", "Ga", "As", "As", "As", "As", "As", "Ga", "Ga", "Ga", "Ga", "Ga", "P", "P", "P", "P", "P", "Ga", "Ga", "Ga", "Ga", "Ga", "As", "As", "As", "As", "As", "Ga", "Ga", "Ga", "Ga", "Ga", "P", "P", "P", "P", "P", "Ga", "Ga", "Ga", "Ga", "Ga", "As", "As", "As", "As", "As", "As", "Ir", "Ir", "Ir", "Ir", "Ir", "Si", "Si", "Si", "Si", "Si", "Si", "Si", "Si", "Ir", "Ir", "Ir", "Ir", "Ir", "Ir", "Ir", "Ir", "Si", "Si", "Si", "Si", "Si", "Si", "Si", "Si", "Ir", "Ir", "Ir", "Ir", "Ir", "Ir", "Ir", "Ir", "Si", "Si", "Si", "Si", "Si", "Si", "Si", "Si"], "cartesian_positions_angstrom": [[-4.981, -0.842, -16.954], [-2.047, -1.54, -16.865], [-4.051, -3.75, -16.905], [-8.055, -3.376, -16.897], [-5.866, 2.041, -16.865], [-9.019, -0.43, -16.814], [-10.888, -2.735, -16.823], [-3.026, 1.324, -16.8], [-5.974, -2.746, -15.912], [-7.718, 3.13, -15.779], [-6.899, 0.149, -15.798], [-4.91, -5.727, -15.756], [-8.172, -5.263, -15.071], [-9.412, -2.207, -15.039], [-3.456, -0.52, -15.046], [-2.615, -3.124, -15.02], [-5.594, -1.039, -14.141], [-4.748, -3.842, -14.114], [-1.411, -1.3, -14.076], [-7.516, -3.193, -14.071], [-8.601, -0.2, -13.98], [-6.322, 1.806, -13.99], [-6.325, -6.509, -13.888], [-11.282, -2.947, -13.678], [-2.796, -4.774, -13.038], [-4.578, 0.689, -13.029], [-9.466, -4.083, -12.989], [-6.307, -4.549, -12.527], [-1.837, -0.111, -12.149], [-7.202, -1.387, -12.249], [-7.956, 1.37, -12.174], [-4.12, -3.905, -11.321], [-3.792, -7.474, -11.142], [-3.841, -0.012, -10.95], [-8.152, -4.118, -10.975], [-7.774, 2.127, -9.871], [-7.833, -1.952, -9.896], [-3.994, -2.049, -9.755], [-3.959, -5.674, -9.634], [-3.937, 1.88, -9.508], [-1.924, -1.95, -8.414], [-5.95, -2.034, -8.321], [-9.793, -1.877, -8.335], [-5.952, 1.913, -8.237], [-5.87, -5.901, -8.172], [-9.83, -3.9, -6.992], [-1.928, -3.877, -6.978], [-5.903, -3.925, -6.908], [-5.922, -0.062, -6.95], [-1.959, -0.047, -6.952], [-7.861, -3.931, -5.61], [-7.861, 0.0, -5.61], [-3.93, -3.931, -5.61], [-3.93, 0.0, -5.61], [0.0, 0.0, -5.61], [-7.861, -1.965, -4.171], [-7.861, 1.965, -4.171], [-3.93, -1.965, -4.171], [-3.93, 1.965, -4.171], [-3.93, -5.896, -4.171], [-9.826, -1.965, -2.731], [-1.965, -1.965, -2.731], [-5.896, -1.965, -2.731], [-5.896, 1.965, -2.731], [-5.896, -5.896, -2.731], [-9.826, -3.931, -1.39], [-1.965, -3.931, -1.39], [-5.896, -3.931, -1.39], [-5.896, 0.0, -1.39], [-1.965, 0.0, -1.39], [-7.861, -3.931, -0.048], [-7.861, 0.0, -0.048], [-3.93, -3.931, -0.048], [-3.93, 0.0, -0.048], [0.0, 0.0, -0.048], [-7.861, -1.965, 1.39], [-7.861, 1.965, 1.39], [-3.93, -1.965, 1.39], [-3.93, 1.965, 1.39], [-3.93, -5.896, 1.39], [-9.826, -1.965, 2.83], [-1.965, -1.965, 2.83], [-5.896, -1.965, 2.83], [-5.896, 1.965, 2.83], [-5.896, -5.896, 2.83], [-9.826, -3.931, 4.172], [-1.965, -3.931, 4.172], [-5.896, -3.931, 4.172], [-5.896, 0.0, 4.172], [-1.965, 0.0, 4.172], [-7.861, -3.931, 5.513], [-7.861, 0.0, 5.513], [-3.93, -3.931, 5.513], [-3.93, 0.0, 5.513], [0.0, 0.0, 5.513], [-7.848, -1.942, 6.931], [-7.854, 1.962, 6.948], [-3.93, -1.968, 6.943], [-3.939, 1.949, 6.94], [-3.94, -5.897, 6.977], [-1.963, -1.976, 8.376], [-9.794, -1.907, 8.381], [-5.894, -1.929, 8.384], [-5.89, 1.921, 8.396], [-5.937, -5.937, 8.412], [-9.749, -3.92, 9.625], [-5.971, -3.914, 9.665], [-2.027, -0.067, 9.765], [-1.945, -3.882, 9.775], [-5.892, -0.019, 9.819], [-11.735, -3.903, 10.86], [-4.023, -3.84, 10.957], [-7.872, -3.857, 11.113], [-7.865, -0.008, 11.236], [-3.95, -0.055, 11.266], [-3.944, -5.868, 12.246], [-7.16, 2.151, 12.34], [-7.467, -5.862, 12.615], [-4.421, -2.107, 12.649], [-8.151, -2.016, 12.694], [-1.984, -2.561, 13.235], [-10.309, -2.286, 14.116], [-5.487, 2.42, 14.118], [-5.407, -5.888, 14.172], [-6.256, -2.738, 14.22], [-0.418, -0.901, 14.306], [-8.461, -3.482, 15.044], [-9.634, -0.317, 15.071], [-3.621, 1.424, 15.154], [-2.563, -1.507, 15.291], [-4.951, -4.021, 15.686], [-6.068, -1.111, 15.81], [-7.1, 1.895, 15.926], [-4.046, -6.912, 15.849], [-3.995, -0.332, 16.786], [-7.932, -0.094, 16.82], [-2.948, -3.302, 16.925], [-8.932, -5.239, 16.919], [-9.839, -2.333, 16.926], [-6.949, -3.104, 16.974], [-5.998, -5.876, 16.99], [-1.136, -0.875, 17.085], [-4.895, -2.314, 17.924], [-3.884, -5.232, 17.964], [-5.903, 0.648, 17.907], [-10.795, -4.225, 17.981], [-2.487, 0.21, 18.737], [-1.407, -2.733, 18.761], [-7.364, -4.767, 18.72], [-8.273, -1.828, 18.71], [-0.549, -0.726, 19.836], [-7.407, 0.115, 19.729], [-5.437, -5.728, 19.801], [-6.389, -2.87, 19.807], [-4.551, -0.531, 19.703], [-3.523, -3.44, 19.765], [-5.519, 2.409, 19.72], [-10.377, -2.488, 19.761], [-2.633, -1.495, 20.801], [-9.5, -0.543, 20.774], [-3.613, 1.413, 20.788], [-8.483, -3.512, 20.791], [-4.024, -6.898, 21.587], [-7.098, 1.962, 21.526], [-5.015, -4.002, 21.6], [-6.138, -1.084, 21.591]]}}, {"contact_face": "(001)", "contact_strains_percent": [3.5, -3.5], "area_angstrom2": 108.1, "formula": "As35Ga70Ir46P35Si43", "electron_barrier_eV": 1.2, "hole_barrier_eV": 0.6, "interface_energy_J_per_m2": 1.67, "k_mesh": [4, 2, 1], "largest_force_eV_per_angstrom": 0.242, "relaxation_settled": true, "thickest_mixed_layer_angstrom": 1.0, "contact_atoms": 89, "contact_atoms_over_3.6_angstrom_from_the_semiconductors": 48, "structure_from_the_learned_potential": {"lattice_angstrom": [[-7.861, 3.931, 0.0], [-3.93, -11.792, 0.0], [0.167, -0.289, 39.745]], "species": ["Si", "Si", "Si", "Si", "Si", "Si", "Si", "Si", "Si", "Si", "Si", "Si", "Ir", "Ir", "Ir", "Ir", "Ir", "Ir", "Ir", "Ir", "Ir", "Ir", "Ir", "Si", "Si", "Si", "P", "P", "P", "P", "P", "P", "P", "Ga", "Ga", "Ga", "Ga", "Ga", "Ga", "Ga", "As", "As", "As", "As", "As", "As", "As", "Ga", "Ga", "Ga", "Ga", "Ga", "Ga", "Ga", "P", "P", "P", "P", "P", "P", "P", "Ga", "Ga", "Ga", "Ga", "Ga", "Ga", "Ga", "As", "As", "As", "As", "As", "As", "As", "Ga", "Ga", "Ga", "Ga", "Ga", "Ga", "Ga", "P", "P", "P", "P", "P", "P", "P", "Ga", "Ga", "Ga", "Ga", "Ga", "Ga", "Ga", "As", "As", "As", "As", "As", "As", "As", "Ga", "Ga", "Ga", "Ga", "Ga", "Ga", "Ga", "P", "P", "P", "P", "P", "P", "P", "Ga", "Ga", "Ga", "Ga", "Ga", "Ga", "Ga", "As", "As", "As", "As", "As", "As", "As", "Ga", "Ga", "Ga", "Ga", "Ga", "Ga", "Ga", "P", "P", "P", "P", "P", "P", "P", "Ga", "Ga", "Ga", "Ga", "Ga", "Ga", "Ga", "As", "As", "As", "As", "As", "As", "As", "Ga", "Ga", "Ga", "Ga", "Ga", "Ga", "Si", "Si", "Si", "Si", "Ir", "Ir", "Ir", "Ir", "Ir", "Ir", "Ir", "Ga", "Ir", "Ir", "Ir", "Ir", "Si", "Si", "Si", "Si", "Si", "Si", "Si", "Si", "Si", "Si", "Si", "Si", "Ir", "Ir", "Ir", "Ir", "Ir", "Ir", "Ir", "Ir", "Ir", "Ir", "Ir", "Ir", "Si", "Si", "Si", "Si", "Si", "Si", "Si", "Si", "Si", "Si", "Si", "Si", "Ir", "Ir", "Ir", "Ir", "Ir", "Ir", "Ir", "Ir", "Ir", "Ir", "Ir", "Ir"], "cartesian_positions_angstrom": [[-4.41, -10.409, -16.448], [-9.002, -5.875, -16.462], [-5.664, -5.232, -16.428], [-6.999, -0.056, -16.379], [-3.676, 0.625, -16.362], [-2.335, -4.651, -16.317], [-1.616, -0.904, -15.675], [-10.323, -8.213, -15.623], [-6.985, -7.37, -15.547], [-3.638, -6.763, -15.492], [-8.152, -2.397, -15.4], [-4.663, -1.682, -15.361], [-6.058, -3.539, -14.826], [-4.828, -8.737, -14.829], [-7.834, -9.489, -14.798], [-7.64, 1.71, -14.766], [-2.637, -2.993, -14.611], [-6.609, -0.989, -14.286], [-9.01, -6.909, -14.31], [-2.12, -5.688, -14.098], [-5.568, -6.163, -14.109], [-4.268, -11.336, -14.05], [-3.186, -0.318, -14.001], [-10.572, -5.259, -13.996], [-5.73, 1.89, -13.43], [-6.14, -9.988, -13.27], [-1.359, -1.595, -13.11], [-5.992, -4.298, -12.701], [-9.878, -3.605, -12.599], [-2.219, -4.008, -12.512], [-5.683, -7.85, -12.447], [-6.11, 0.038, -12.278], [-9.53, -7.98, -12.267], [-3.899, -0.126, -11.422], [-11.692, -7.782, -11.362], [-7.902, -4.0, -11.323], [-4.148, -3.964, -11.188], [-8.12, 0.058, -11.07], [-3.811, -7.787, -11.052], [-7.624, -7.903, -10.972], [-3.96, -1.97, -9.792], [-7.907, -2.021, -9.795], [-3.903, -9.84, -9.763], [-3.846, 1.808, -9.764], [-7.911, 2.08, -9.753], [-7.838, -5.859, -9.705], [-3.952, -5.845, -9.646], [-5.88, 1.951, -8.367], [-5.926, -1.932, -8.353], [-2.0, -1.952, -8.319], [-9.823, -5.93, -8.298], [-5.864, -9.862, -8.3], [-9.811, -1.974, -8.282], [-5.908, -5.863, -8.238], [-9.815, -7.892, -6.968], [-9.831, -3.95, -6.953], [-1.957, -3.924, -6.96], [-5.899, -7.873, -6.957], [-5.898, -3.884, -6.947], [-5.906, 0.007, -6.976], [-1.965, -0.012, -6.937], [-7.861, -7.862, -5.61], [-7.861, -3.931, -5.61], [-7.861, 0.0, -5.61], [-3.93, -7.862, -5.61], [-3.93, -3.931, -5.61], [-3.93, 0.0, -5.61], [0.0, 0.0, -5.61], [-7.861, -5.896, -4.171], [-7.861, -1.965, -4.171], [-7.861, 1.965, -4.171], [-3.93, -5.896, -4.171], [-3.93, -1.965, -4.171], [-3.93, 1.965, -4.171], [-3.93, -9.827, -4.171], [-9.826, -5.896, -2.731], [-9.826, -1.965, -2.731], [-1.965, -1.965, -2.731], [-5.896, -5.896, -2.731], [-5.896, -1.965, -2.731], [-5.896, 1.965, -2.731], [-5.896, -9.827, -2.731], [-9.826, -7.862, -1.39], [-9.826, -3.931, -1.39], [-1.965, -3.931, -1.39], [-5.896, -7.862, -1.39], [-5.896, -3.931, -1.39], [-5.896, 0.0, -1.39], [-1.965, 0.0, -1.39], [-7.861, -7.862, -0.048], [-7.861, -3.931, -0.048], [-7.861, 0.0, -0.048], [-3.93, -7.862, -0.048], [-3.93, -3.931, -0.048], [-3.93, 0.0, -0.048], [0.0, 0.0, -0.048], [-7.861, -5.896, 1.39], [-7.861, -1.965, 1.39], [-7.861, 1.965, 1.39], [-3.93, -5.896, 1.39], [-3.93, -1.965, 1.39], [-3.93, 1.965, 1.39], [-3.93, -9.827, 1.39], [-9.826, -5.896, 2.83], [-9.826, -1.965, 2.83], [-1.965, -1.965, 2.83], [-5.896, -5.896, 2.83], [-5.896, -1.965, 2.83], [-5.896, 1.965, 2.83], [-5.896, -9.827, 2.83], [-9.826, -7.862, 4.172], [-9.826, -3.931, 4.172], [-1.965, -3.931, 4.172], [-5.896, -7.862, 4.172], [-5.896, -3.931, 4.172], [-5.896, 0.0, 4.172], [-1.965, 0.0, 4.172], [-7.861, -7.862, 5.513], [-7.861, -3.931, 5.513], [-7.861, 0.0, 5.513], [-3.93, -7.862, 5.513], [-3.93, -3.931, 5.513], [-3.93, 0.0, 5.513], [0.0, 0.0, 5.513], [-7.883, -5.891, 6.947], [-7.846, -1.972, 6.945], [-7.852, 1.967, 6.951], [-3.948, -5.895, 6.956], [-3.929, -1.967, 6.956], [-3.92, 1.959, 6.962], [-3.932, -9.824, 6.957], [-9.818, -1.984, 8.355], [-1.957, -1.97, 8.378], [-5.89, 1.954, 8.389], [-5.933, -5.874, 8.384], [-5.884, -9.812, 8.405], [-9.836, -5.868, 8.402], [-5.887, -1.984, 8.399], [-1.91, -3.956, 9.688], [-9.8, -7.862, 9.722], [-1.927, -0.006, 9.74], [-5.938, -7.83, 9.744], [-5.909, -0.012, 9.754], [-9.874, -3.904, 9.751], [-5.912, -3.936, 9.758], [-3.86, -4.027, 11.002], [-3.914, -0.019, 11.035], [-11.728, -7.888, 11.071], [-4.007, -7.742, 11.11], [-7.91, -3.884, 11.103], [-7.877, -7.822, 11.121], [-7.871, -0.109, 11.14], [-3.865, -2.057, 12.356], [-4.04, -9.79, 12.423], [-7.93, -5.833, 12.568], [-7.697, 1.911, 12.59], [-3.988, 1.967, 12.608], [-3.76, -5.846, 12.662], [-8.084, -1.998, 12.705], [-5.869, -2.262, 13.692], [-5.874, -5.252, 13.746], [-5.909, -10.509, 13.857], [-1.967, -2.059, 13.878], [-9.995, -5.785, 13.888], [-5.764, 0.69, 13.968], [-4.896, -8.129, 14.959], [-7.587, 2.777, 15.012], [-8.164, -8.873, 15.064], [-9.639, -3.033, 15.112], [-3.92, -6.008, 15.616], [-7.824, -1.802, 15.615], [-5.875, -3.789, 15.718], [-6.841, -6.744, 15.722], [-1.872, -0.345, 15.692], [-9.929, -7.4, 15.721], [-5.101, -1.036, 15.82], [-3.513, -3.119, 15.916], [-2.942, -8.659, 16.117], [-1.027, -2.96, 16.205], [-6.231, -9.458, 16.257], [-5.851, 1.683, 16.272], [-2.013, -5.013, 16.868], [-4.16, -10.821, 16.953], [-3.686, 0.37, 17.089], [-8.622, -6.055, 17.131], [-6.902, -0.29, 17.183], [-5.542, -5.56, 17.258], [-7.812, -2.711, 17.786], [-3.411, -7.08, 17.909], [-1.516, -1.272, 17.921], [-6.659, -7.84, 17.984], [-9.961, -8.402, 17.993], [-4.762, -1.907, 18.019], [-2.718, -3.25, 18.715], [-5.924, -3.866, 18.821], [-4.526, -9.111, 18.736], [-9.146, -4.5, 18.757], [-7.974, -9.784, 18.781], [-7.288, 1.369, 18.826], [-1.872, -5.825, 19.176], [-5.255, -6.496, 19.394], [-4.018, -11.741, 19.263], [-8.516, -7.142, 19.383], [-3.33, -0.59, 19.368], [-6.643, -1.267, 19.42], [-4.015, -4.516, 20.24], [-7.363, -5.144, 20.248], [-6.051, -10.334, 20.141], [-10.592, -5.821, 20.186], [-5.42, 0.7, 20.238], [-8.693, 0.07, 20.203], [-2.894, -2.26, 21.012], [-6.123, -2.912, 21.163], [-4.804, -8.169, 21.063], [-9.411, -3.536, 21.03], [-8.178, -8.827, 21.073], [-7.514, 2.317, 21.035], [-4.936, -0.906, 22.011], [-8.27, -1.576, 21.94], [-6.93, -6.792, 21.941], [-3.608, -6.157, 21.943], [-10.306, -7.485, 21.896], [-1.697, -0.224, 21.899], [-4.208, -3.527, 22.504], [-7.636, -4.195, 22.504], [-6.303, -9.386, 22.388], [-2.931, -8.751, 22.475], [-5.679, 1.676, 22.472], [-1.077, -2.897, 22.411]]}, "structure_relaxed_in_r2scan": {"lattice_angstrom": [[-7.861, 3.931, 0.0], [-3.93, -11.792, 0.0], [0.143, -0.238, 39.662]], "species": ["Si", "Si", "Si", "Si", "Si", "Si", "Si", "Si", "Si", "Si", "Si", "Si", "Ir", "Ir", "Ir", "Ir", "Ir", "Ir", "Ir", "Ir", "Ir", "Ir", "Ir", "Si", "Si", "Si", "P", "P", "P", "P", "P", "P", "P", "Ga", "Ga", "Ga", "Ga", "Ga", "Ga", "Ga", "As", "As", "As", "As", "As", "As", "As", "Ga", "Ga", "Ga", "Ga", "Ga", "Ga", "Ga", "P", "P", "P", "P", "P", "P", "P", "Ga", "Ga", "Ga", "Ga", "Ga", "Ga", "Ga", "As", "As", "As", "As", "As", "As", "As", "Ga", "Ga", "Ga", "Ga", "Ga", "Ga", "Ga", "P", "P", "P", "P", "P", "P", "P", "Ga", "Ga", "Ga", "Ga", "Ga", "Ga", "Ga", "As", "As", "As", "As", "As", "As", "As", "Ga", "Ga", "Ga", "Ga", "Ga", "Ga", "Ga", "P", "P", "P", "P", "P", "P", "P", "Ga", "Ga", "Ga", "Ga", "Ga", "Ga", "Ga", "As", "As", "As", "As", "As", "As", "As", "Ga", "Ga", "Ga", "Ga", "Ga", "Ga", "Ga", "P", "P", "P", "P", "P", "P", "P", "Ga", "Ga", "Ga", "Ga", "Ga", "Ga", "Ga", "As", "As", "As", "As", "As", "As", "As", "Ga", "Ga", "Ga", "Ga", "Ga", "Ga", "Si", "Si", "Si", "Si", "Ir", "Ir", "Ir", "Ir", "Ir", "Ir", "Ir", "Ga", "Ir", "Ir", "Ir", "Ir", "Si", "Si", "Si", "Si", "Si", "Si", "Si", "Si", "Si", "Si", "Si", "Si", "Ir", "Ir", "Ir", "Ir", "Ir", "Ir", "Ir", "Ir", "Ir", "Ir", "Ir", "Ir", "Si", "Si", "Si", "Si", "Si", "Si", "Si", "Si", "Si", "Si", "Si", "Si", "Ir", "Ir", "Ir", "Ir", "Ir", "Ir", "Ir", "Ir", "Ir", "Ir", "Ir", "Ir"], "cartesian_positions_angstrom": [[-4.373, -10.437, -16.362], [-8.93, -5.996, -16.452], [-5.619, -5.267, -16.398], [-6.959, -0.134, -16.32], [-3.654, 0.612, -16.365], [-2.3, -4.71, -16.26], [-1.573, -0.922, -15.628], [-10.3, -8.257, -15.606], [-6.936, -7.436, -15.557], [-3.593, -6.807, -15.465], [-8.124, -2.388, -15.412], [-4.608, -1.735, -15.362], [-6.06, -3.574, -14.825], [-4.776, -8.76, -14.726], [-7.755, -9.551, -14.713], [-7.623, 1.681, -14.719], [-2.596, -3.052, -14.569], [-6.523, -1.056, -14.231], [-8.931, -6.999, -14.302], [-2.08, -5.745, -14.052], [-5.544, -6.192, -14.11], [-4.178, -11.361, -13.97], [-3.166, -0.403, -13.975], [-10.49, -5.318, -13.958], [-5.695, 1.935, -13.39], [-6.111, -10.113, -13.181], [-1.356, -1.632, -13.045], [-5.958, -4.336, -12.69], [-9.846, -3.647, -12.57], [-2.172, -4.043, -12.473], [-5.636, -7.903, -12.452], [-6.11, 0.066, -12.255], [-9.652, -7.959, -12.232], [-3.849, -0.11, -11.419], [-11.767, -7.772, -11.242], [-7.87, -3.991, -11.326], [-4.121, -3.963, -11.195], [-8.097, 0.065, -11.039], [-3.788, -7.789, -11.046], [-7.623, -7.858, -11.036], [-3.954, -1.962, -9.794], [-7.889, -2.019, -9.785], [-3.902, -9.808, -9.706], [-3.867, 1.85, -9.797], [-7.916, 2.074, -9.697], [-7.832, -5.848, -9.71], [-3.944, -5.845, -9.649], [-5.872, 1.962, -8.347], [-5.916, -1.934, -8.338], [-2.013, -1.952, -8.284], [-9.804, -5.928, -8.274], [-5.89, -9.835, -8.29], [-9.805, -1.978, -8.278], [-5.901, -5.868, -8.236], [-9.811, -7.886, -6.953], [-9.828, -3.946, -6.945], [-1.959, -3.929, -6.953], [-5.905, -7.864, -6.946], [-5.896, -3.89, -6.946], [-5.901, 0.011, -6.971], [-1.975, 0.004, -6.937], [-7.861, -7.862, -5.61], [-7.861, -3.931, -5.61], [-7.861, 0.0, -5.61], [-3.93, -7.862, -5.61], [-3.93, -3.931, -5.61], [-3.93, 0.0, -5.61], [0.0, 0.0, -5.61], [-7.861, -5.896, -4.171], [-7.861, -1.965, -4.171], [-7.861, 1.965, -4.171], [-3.93, -5.896, -4.171], [-3.93, -1.965, -4.171], [-3.93, 1.965, -4.171], [-3.93, -9.827, -4.171], [-9.826, -5.896, -2.731], [-9.826, -1.965, -2.731], [-1.965, -1.965, -2.731], [-5.896, -5.896, -2.731], [-5.896, -1.965, -2.731], [-5.896, 1.965, -2.731], [-5.896, -9.827, -2.731], [-9.826, -7.862, -1.39], [-9.826, -3.931, -1.39], [-1.965, -3.931, -1.39], [-5.896, -7.862, -1.39], [-5.896, -3.931, -1.39], [-5.896, 0.0, -1.39], [-1.965, 0.0, -1.39], [-7.861, -7.862, -0.048], [-7.861, -3.931, -0.048], [-7.861, 0.0, -0.048], [-3.93, -7.862, -0.048], [-3.93, -3.931, -0.048], [-3.93, 0.0, -0.048], [0.0, 0.0, -0.048], [-7.861, -5.896, 1.39], [-7.861, -1.965, 1.39], [-7.861, 1.965, 1.39], [-3.93, -5.896, 1.39], [-3.93, -1.965, 1.39], [-3.93, 1.965, 1.39], [-3.93, -9.827, 1.39], [-9.826, -5.896, 2.83], [-9.826, -1.965, 2.83], [-1.965, -1.965, 2.83], [-5.896, -5.896, 2.83], [-5.896, -1.965, 2.83], [-5.896, 1.965, 2.83], [-5.896, -9.827, 2.83], [-9.826, -7.862, 4.172], [-9.826, -3.931, 4.172], [-1.965, -3.931, 4.172], [-5.896, -7.862, 4.172], [-5.896, -3.931, 4.172], [-5.896, 0.0, 4.172], [-1.965, 0.0, 4.172], [-7.861, -7.862, 5.513], [-7.861, -3.931, 5.513], [-7.861, 0.0, 5.513], [-3.93, -7.862, 5.513], [-3.93, -3.931, 5.513], [-3.93, 0.0, 5.513], [0.0, 0.0, 5.513], [-7.889, -5.889, 6.946], [-7.848, -1.976, 6.945], [-7.857, 1.964, 6.948], [-3.948, -5.891, 6.951], [-3.927, -1.968, 6.951], [-3.929, 1.961, 6.967], [-3.942, -9.822, 6.95], [-9.823, -1.985, 8.359], [-1.959, -1.975, 8.383], [-5.905, 1.946, 8.397], [-5.934, -5.874, 8.38], [-5.888, -9.81, 8.409], [-9.85, -5.865, 8.397], [-5.884, -1.991, 8.396], [-1.909, -3.961, 9.694], [-9.827, -7.855, 9.704], [-1.934, -0.009, 9.728], [-5.93, -7.819, 9.734], [-5.922, -0.032, 9.751], [-9.892, -3.9, 9.747], [-5.897, -3.94, 9.758], [-3.849, -4.029, 11.024], [-3.921, -0.032, 11.012], [-11.748, -7.876, 11.074], [-4.013, -7.743, 11.137], [-7.912, -3.896, 11.063], [-7.892, -7.816, 11.067], [-7.879, -0.118, 11.144], [-3.873, -2.049, 12.364], [-4.049, -9.788, 12.426], [-7.955, -5.842, 12.499], [-7.732, 1.915, 12.55], [-4.0, 1.984, 12.537], [-3.808, -5.844, 12.708], [-8.076, -2.035, 12.691], [-5.863, -2.308, 13.714], [-5.936, -5.252, 13.739], [-5.942, -10.416, 13.865], [-1.967, -2.001, 13.868], [-9.98, -5.736, 13.86], [-5.661, 0.644, 14.008], [-4.881, -8.184, 15.305], [-7.523, 2.599, 14.96], [-8.271, -8.63, 14.901], [-9.574, -3.022, 14.936], [-3.832, -5.993, 15.55], [-7.78, -1.81, 15.625], [-5.833, -3.823, 15.726], [-6.8, -6.676, 15.744], [-1.783, -0.265, 15.671], [-10.108, -7.384, 15.666], [-5.05, -1.045, 15.828], [-3.486, -3.159, 15.925], [-2.777, -8.634, 16.131], [-1.006, -2.932, 16.184], [-6.548, -9.441, 16.241], [-5.688, 1.713, 16.286], [-1.959, -5.021, 16.863], [-4.2, -10.762, 17.001], [-3.616, 0.313, 17.132], [-8.664, -6.152, 17.115], [-6.851, -0.279, 17.165], [-5.444, -5.548, 17.249], [-7.787, -2.747, 17.748], [-3.338, -7.055, 17.875], [-1.466, -1.241, 17.855], [-6.674, -7.796, 18.024], [-9.998, -8.37, 17.974], [-4.741, -1.839, 18.085], [-2.681, -3.228, 18.696], [-5.885, -3.852, 18.816], [-4.486, -9.06, 18.688], [-9.135, -4.509, 18.711], [-7.983, -9.776, 18.817], [-7.312, 1.376, 18.788], [-1.827, -5.805, 19.172], [-5.166, -6.481, 19.358], [-4.045, -11.72, 19.281], [-8.542, -7.139, 19.38], [-3.196, -0.554, 19.359], [-6.718, -1.273, 19.399], [-3.996, -4.486, 20.232], [-7.344, -5.134, 20.213], [-6.026, -10.28, 20.136], [-10.583, -5.83, 20.162], [-5.419, 0.68, 20.194], [-8.672, 0.062, 20.208], [-2.863, -2.223, 20.989], [-6.102, -2.931, 21.149], [-4.78, -8.14, 21.044], [-9.389, -3.548, 20.963], [-8.171, -8.842, 21.086], [-7.528, 2.322, 20.983], [-4.921, -0.915, 21.94], [-8.266, -1.605, 21.935], [-6.865, -6.79, 21.858], [-3.574, -6.159, 21.909], [-10.328, -7.501, 21.861], [-1.644, -0.214, 21.878], [-4.125, -3.522, 22.512], [-7.654, -4.223, 22.496], [-6.24, -9.384, 22.406], [-2.886, -8.758, 22.46], [-5.731, 1.644, 22.458], [-1.063, -2.898, 22.391]]}}], "notes_on_the_results": {"notes": ["in cell 3 the two interfaces together are rich in the semiconductor's anions, as the search could choose among a face's endings and add atoms; a real contact with fewer to draw on could have another barrier", "the search could add or remove atoms at the chemical potentials given, as if from a reservoir, and the interface energy includes what that gained; had the two crystals been their only source, with pure elements left over or the alloy's proportions shifted, the same cells would give 1.90 J/m², or less if those elements reacted in turn", "the learned potential has this contact's own cell up to 5% from r²SCAN's, so its choice of cells, and the strain energy that the interface energy rests on, are less sure", "along (001) this ordered alloy is a stack of pure planes, and the search tried only three of each face's four endings, so which parent compound's layer meets the contact, and a surplus of up to a plane, may come from that limit or from only a slight preference"]}, "run_times": ["structure search with the learned potential PET-MAD, 5 runs (153 to 232 atoms): 572 to 1,106 s each on 16 vCPUs (AMD EPYC, Intel Xeon).", "r²SCAN relaxation in our DFT code, 2 runs (153 to 166 atoms): 333 to 408 s each on 16 vCPUs (AMD EPYC, Intel Xeon).", "r²SCAN single point in our DFT code (153 atoms): 1,015 s on 16 vCPUs (AMD EPYC).", "r²SCAN relaxation in our DFT code, 2 runs (229 to 232 atoms): 459 to 739 s each on 60 vCPUs (AMD EPYC, Intel Xeon).", "r²SCAN single point in our DFT code, 3 runs (166 to 232 atoms): 143 to 288 s each on 60 vCPUs (AMD EPYC, Intel Xeon)."]}